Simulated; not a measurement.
{"film": "amorphous In–Ga–Zn oxide (In:Ga:Zn = 1:2:1)", "defect": "one N in place of an O", "series": "N atoms in place of O in amorphous In–Ga–Zn oxide (In:Ga:Zn = 1:2:1), from site to site", "method": "Plane-wave PAW DFT in our DFT code, at the one k-point (¼, ¼, ¼) and at the film's own fixed lattice. r²SCAN found the structures, with the middle of a smooth cutoff at 330 eV in the searches and then at 540 eV. HSE06, DD-PBE0 and HISS are single points at those structures, at 510 eV. DD-PBE0 has 1/ε∞ = 0.287 of exact exchange, by the film's calculated ε∞, and HISS is a double range-separated hybrid. An even number of electrons was relaxed without spin, and then tested for a lower magnetic state in r²SCAN, but not in the hybrids. \"HSE06, relaxed\" is no single point, but has each structure converged again in HSE06. At each charge DFT relaxed starting structures about the site. Where a first round of those gave a form of the wanted sort, with an even number of electrons, a learned potential proposed more. The lowest form of that sort was taken, which needn't be the lowest in the cell. Where hops were searched, it then settled, step by step, into any lower minimum that it reaches with its charge kept, either over less than 0.2 eV or, if that minimum is no hop away, by a way no higher than its lowest hop. The film wasn't annealed about it. At −1 it's the ion N³⁻ at the chosen O's site, or within 2.5 Å of it. At 0 that N has one hole, and at +1 it's bonded to a neighbouring O, wherever the two then lie. A lone N with two holes, or one that is bonded to several O, wasn't searched. A single hole counts as trapped if two atoms have at least 0.45 of its spin in r²SCAN, by Hirshfeld's moments. r²SCAN tends to spread a hole, and to distort the film too little about it. It may find none where a hybrid would, and the hybrids' single points may bind one too weakly. That, or a missed form, would make the correlation energy U too low. A formation energy has the Fermi level at the same method's conduction edge, counts N from ½N₂ and O from ½O₂ at rest, and has Kumagai and Oba's correction for a charge's images. A level (q/q′) is the Fermi level at which those charges' lowest forms tie. Unless they say otherwise, levels are counted from the same method's conduction edge in the perfect cell, with its atoms at rest, so a positive one is in the band. The valence edge is that cell's highest filled level, and a level under it means that the holes would rather be in the band. Two charges' forms may lie at different places, and what is calculated from both then includes the energy of that move. The edges are from a 2×2×2 mesh through Γ. Electrons that spread over more than a quarter of the atoms are the band's, and give no value. Atoms' charges and spins, lengths and harmonic wavenumbers are r²SCAN's, the last with all but the defect's own atoms held. A free energy adds the ideal gases, those atoms' modes and an O₂'s spin states, less the chosen O's three modes for each O of the film that those atoms include or replace, and no other change in the film's vibrations or edges. To see whether the glass itself had relaxed, each of r²SCAN's forms was undone and relaxed, which can miss a gain. A form one hop away wasn't, and may include one. It's the end of a hop that was recorded, and others may end lower. In, Ga and Zn count as bonded to O, F or N within 2.65, 2.35 and 2.5 Å, and to Cl within 0.35 more. Two anions are bonded within 2.1 Å, or 2.3 with Cl. A metal's count of O leaves out an added O₂. Its bond to O is broken or made if it passes that length by 0.15 Å on both sides. Coordinates are in Å from the middle of the defect's anions, or from the O that has most of a lone hole, as are a form's distances to the chosen site and to other forms. The film's change leaves out any atom that is added or taken out, with its bonds.", "film's_making": "The film is modelled by 8 cubic, periodic and stoichiometric cells of 171 atoms, with no surface and no hydrogen of their own. A learned potential cooled each from a melt, at 10 K/ps from 1,900 to 700 K, at no pressure. r²SCAN relaxed the cells to zero pressure, though a cube keeps a shear stress of about 1 GPa, and aged them: it put a vacancy (neutral, and +2) or a proton at each O, or a hydride beside each metal atom, relaxed, undid that and relaxed again, and kept any form that was over 0.04 eV lower with no O–O or metal–metal bond. A wider search can still find lower ones. A sputtered or ALD film isn't made so, and its structure may differ.", "known_errors": "At 30 sites of ten such defects in three compositions, r²SCAN's search was repeated with up to twice the starts and other random shakes. Of their 55 forms, 51 kept their energy within 0.05 eV. The other four differed by 0.3 to 0.5 eV (20 to 35% of r²SCAN's mean gap), two each way, so a search can miss a lower form. In cells four times as large, relaxed again in r²SCAN at the lower cutoff and with no new search, 55 formation energies moved by 0.13 eV, and 39 levels by 0.12 (root mean squares; both about 9% of that gap). Those of charged added O, of two holes and of two trapped electrons moved by up to 0.5. At the same structures, 16 r²SCAN levels differed in VASP by 0.04 eV, and 47 formation energies by 0.08 (root mean squares; 3 and 6% of that gap). From each method's conduction edge, 27 two-electron levels of added O, and of N, F or Cl in an O's place, lay on average 0.60 eV higher in r²SCAN than in the RPA with G₀W₀'s edge, and 0.42 higher in HSE06 (20 and 14% of G₀W₀'s gap). DD-PBE0's and HISS's differed from the RPA's by 2 and 4% of it (root mean squares).", "lab_check": "No energy or level of this defect in an amorphous film was compared with a measurement, so those and their trends with composition are unchecked. In crystals, the enthalpies of making Zn₃N₂, GaN and InN from their metals' oxides and N₂, with O₂ given off, were compared with measured ones, at 298 K and with r²SCAN's harmonic modes. HSE06's were 8% too low (0.39 eV for each N; a root mean square), which misses our bar of 0.2 eV, DD-PBE0's 8%, r²SCAN's 6% and HISS's 3%. HSE06's changes between metals were off by 22% of the measured changes, within our bar of 50%. In crystalline ZnO, the (0/−1) level's depth under the conduction edge was compared with a measured optical threshold. HSE06's was 45% too shallow (0.95 eV), which misses our bar of 0.3 eV, r²SCAN's 72%, DD-PBE0's 30% and HISS's 27%, though a threshold can overstate a level's depth. There HSE06 puts most of the neutral form's hole on N, as is observed. The level's change between oxides is unchecked. HSE06's gap of amorphous InGaZnO₄ is 21% under measured ones, and DD-PBE0's and HISS's are 8 to 9% over.", "cell": {"atoms": "In18 Ga36 Zn18 O99", "side_Å": 12.86, "film's_density_g/cm³": 5.66}, "site": "cell 1, site 132 (InGa2Zn), an O that was chosen at random, apart from its cell's others", "that_O_in_the_perfect_film": {"its_metals_(and_how_many_O_each_has)": "Ga at 1.84 Å (4 O), Ga at 1.93 Å (5 O), In at 2.10 Å (5 O), Zn at 2.30 Å (5 O)", "Bader_charge_e": -1.32, "electron's_potential_energy_over_the_mean_at_O_eV": -0.26, "atoms_within_3.5_Å_of_it_xyz": "O 0.00 0.00 0.00; Ga 1.52 -0.50 0.92; Ga -1.66 0.19 0.97; In -0.02 -0.88 -1.90; Zn 0.01 2.15 -0.80; O -1.75 1.87 0.13; O 1.29 0.61 2.34; O 0.15 1.24 -2.60; O 1.79 -2.27 0.64; O -1.12 -1.35 2.39; O -0.56 -2.74 -1.04; O -1.98 -0.57 -2.50; O 1.98 2.55 -0.54; O 3.25 0.21 0.55; O -3.27 -0.65 0.35; O -1.93 0.99 2.64; O 1.79 -1.72 -2.38"}, "cell's_gap_eV": {"r²SCAN": 1.49, "HSE06": 2.67, "DD-PBE0": 3.74, "HISS": 3.58, "HSE06, relaxed": 2.74}, "calculated_static_permittivity_in_the_correction": 12.2, "charges": [{"charge": "+1", "starting_structures": "33", "it_is": "N bonded to an O", "bonds": ["O–N at 1.502 Å"], "its_anions": [{"atom": "O", "its_metals_(and_how_many_O_each_has)": "Zn at 1.92 Å (4 O), Ga at 2.10 Å (4 O)", "Bader_charge_e": -0.85}, {"atom": "N", "its_metals_(and_how_many_O_each_has)": "Ga at 1.88 Å (4 O), Ga at 1.90 Å (3 O), In at 2.11 Å (4 O)", "Bader_charge_e": -0.98}], "from_the_chosen_site_Å": 0.79, "film's_change": {"furthest_move": "O by 1.17 Å", "move_over_0.5_Å": "1 O and 1 Zn", "bonds_broken": "1 Ga–O"}, "atoms_within_3.5_Å_xyz": "O -0.27 0.70 0.06; N 0.27 -0.70 -0.06; Ga -1.23 -0.88 1.07; Zn 0.60 1.82 -1.24; Ga 1.92 -1.06 0.80; In 0.40 -1.49 -2.00; O 1.76 -0.05 2.32; O 0.60 0.62 -2.80; O -1.58 0.27 2.51; O -2.87 -1.30 0.27; O -1.57 -1.24 -2.65; O 2.50 2.02 -0.84; O -0.74 -2.13 2.46; O -0.76 3.31 -0.62", "its_own_atoms'_wavenumbers_cm⁻¹": [882, 672, 620, 467, 310, 196], "highest_filled_Kohn–Sham_level,_where_it's_over_the_valence_edge_and_lies_at_the_defect,_from_the_conduction_edge_eV": {"r²SCAN": -0.99, "HSE06": -2.06, "DD-PBE0": -3.12, "HISS": -2.98, "HSE06, relaxed": -2.0}, "formation_energy_eV": {"r²SCAN": 5.1, "HSE06": 5.15, "DD-PBE0": 5.6, "HISS": 5.6, "HSE06, relaxed": 5.18}, "of_which_the_images'_correction_in_r²SCAN_eV": 0.1, "to_add_for_a_free_energy_eV": {"against": "1 bar of N₂ and 0.2 bar of O₂"}}, {"charge": "0", "starting_structures": "7, of which 1 shared their charge with a band, or had no bond to hold it and 1 spread the hole over many atoms", "its_anions": [{"atom": "N", "its_metals_(and_how_many_O_each_has)": "Ga at 1.88 Å (3 O), Ga at 1.91 Å (3 O), In at 2.11 Å (4 O)", "Bader_charge_e": -1.19, "spin": 0.74}], "atoms_with_at_least_0.1_of_the_hole's_spin": [{"atom": "N", "its_metals_(and_how_many_O_each_has)": "Ga at 1.88 Å (3 O), Ga at 1.91 Å (3 O), In at 2.11 Å (4 O)", "Bader_charge_e": -1.19, "spin": 0.74, "is_the_defect's_own_atom": true}], "from_the_chosen_site_Å": 0.19, "film's_change": {"furthest_move": "O by 0.29 Å", "bonds_broken": "1 Ga–O"}, "atoms_within_3.5_Å_xyz": "N 0.00 0.00 0.00; Ga 1.63 -0.33 0.89; Ga -1.65 0.46 0.84; In 0.09 -0.69 -2.00; Zn 0.11 2.48 -0.97; O -1.61 2.13 0.06; O -0.42 -2.58 -1.10; O 1.46 0.73 2.36; O 1.93 -2.11 0.62; O 0.25 1.44 -2.67; O -0.97 -1.33 2.61; O -1.89 -0.42 -2.58; O -3.20 -0.46 0.29; O -1.82 1.10 2.58; O 3.36 0.38 0.49; O 1.91 -1.55 -2.44; O 2.07 2.72 -0.62", "formation_energy_eV": {"r²SCAN": 4.6, "HSE06": 4.68, "DD-PBE0": 4.68, "HISS": 4.72, "HSE06, relaxed": 4.67}}, {"charge": "−1", "starting_structures": "21", "it_is": "a nitride ion", "its_anions": [{"atom": "N", "its_metals_(and_how_many_O_each_has)": "Ga at 1.88 Å (3 O), Ga at 1.89 Å (3 O), Zn at 2.05 Å (3 O), In at 2.11 Å (4 O)", "Bader_charge_e": -1.59}], "from_the_chosen_site_Å": 0.47, "film's_change": {"furthest_move": "O by 1.10 Å", "move_over_0.5_Å": "3 O and 2 Zn", "bonds_broken": "1 Ga–O and 3 Zn–O", "bonds_made": "2 Zn–O"}, "atoms_within_3.5_Å_xyz": "N 0.00 0.00 0.00; Ga -1.63 0.14 0.93; Ga 1.51 -0.71 0.90; Zn 0.34 1.78 -0.96; In 0.06 -1.23 -1.72; O 0.32 0.84 -2.70; O 1.54 0.17 2.48; O -2.23 1.93 0.91; O 1.83 -2.53 0.69; O -1.58 0.41 2.78; O 2.21 2.25 -0.71; O -1.86 -1.01 -2.50; O -3.12 -0.95 0.38; O -0.45 -3.17 -0.99; O 3.35 -0.13 0.52", "its_own_atoms'_wavenumbers_cm⁻¹": [696, 622, 476], "highest_filled_Kohn–Sham_level,_where_it's_over_the_valence_edge_and_lies_at_the_defect,_from_the_conduction_edge_eV": {"HSE06": -2.35, "DD-PBE0": -3.39, "HISS": -3.22}, "formation_energy_eV": {"r²SCAN": 3.32, "HSE06": 3.03, "DD-PBE0": 2.58, "HISS": 2.7, "HSE06, relaxed": 3.0}, "of_which_the_images'_correction_in_r²SCAN_eV": 0.09, "to_add_for_a_free_energy_eV": {"against": "1 bar of N₂ and 0.2 bar of O₂", "100 °C": -0.05}}], "between_the_charges'_forms_in_r²SCAN_Å": {"+1 and 0": 0.9, "+1 and −1": 0.4, "0 and −1": 0.6}, "levels_from_the_conduction_edge_eV": {"(+1/−1)": {"r²SCAN": -0.89, "HSE06": -1.06, "DD-PBE0": -1.51, "HISS": -1.45, "HSE06, relaxed": -1.09}, "(+1/0)": {"r²SCAN": -0.5, "HSE06": -0.47, "DD-PBE0": -0.92, "HISS": -0.88, "HSE06, relaxed": -0.5}, "(0/−1)": {"r²SCAN": -1.28, "HSE06": -1.65, "DD-PBE0": -2.1, "HISS": -2.02, "HSE06, relaxed": -1.68}}, "those_levels_over_the_valence_edge_eV": {"(+1/−1)": {"r²SCAN": 0.61, "HSE06": 1.61, "DD-PBE0": 2.23, "HISS": 2.13, "HSE06, relaxed": 1.65}, "(+1/0)": {"r²SCAN": 1.0, "HSE06": 2.2, "DD-PBE0": 2.82, "HISS": 2.7, "HSE06, relaxed": 2.23}, "(0/−1)": {"r²SCAN": 0.21, "HSE06": 1.03, "DD-PBE0": 1.64, "HISS": 1.56, "HSE06, relaxed": 1.06}}, "correlation_energy_U,_the_second_electron's_level_less_the_first's_eV": {"r²SCAN": -0.79, "HSE06": -1.18, "DD-PBE0": -1.18, "HISS": -1.14, "HSE06, relaxed": -1.17}, "stablest_of_these_charges_at_the_conduction_edge,_before_any_hop": {"r²SCAN": "−1", "HSE06": "−1", "DD-PBE0": "−1", "HISS": "−1", "HSE06, relaxed": "−1"}, "those_methods_agree_on_it": true, "formation_energy_of_this_site's_bare_vacancy,_before_any_settling_elsewhere,_by_charge_eV": {"+2": {"r²SCAN": 3.63, "HSE06": 3.89, "DD-PBE0": 4.85, "HISS": 5.01, "HSE06, relaxed": 3.96}, "0": {"r²SCAN": 3.4, "HSE06": 3.16, "DD-PBE0": 3.23, "HISS": 3.52, "HSE06, relaxed": 3.16}}, "energy_of_filling_it_from_½N₂,_with_electrons_at_the_conduction_edge_eV": {"from charge 0 to −1": {"r²SCAN": -0.08, "HSE06": -0.13, "DD-PBE0": -0.64, "HISS": -0.83, "HSE06, relaxed": -0.16}, "from charge +2 to −1": {"r²SCAN": -0.31, "HSE06": -0.86, "DD-PBE0": -2.27, "HISS": -2.31, "HSE06, relaxed": -0.96}}, "note_on_the_runs": "A run of rough relaxations has up to four, with the time of all and the steps of the longest.", "run_times": ["rough r²SCAN relaxations of a search, in our DFT code, 31 runs (171 atoms): 102 to 3,058 s each on 4 vCPUs (AMD EPYC, Intel Xeon).", "relaxations with a learned potential, and not DFT, 2 runs (171 atoms): 5 to 6 s each on one shared H100.", "r²SCAN relaxation and single point, in our DFT code, 3 runs (171 atoms): 316 to 363 s each on 8 vCPUs (AMD EPYC, Intel Xeon).", "single points in HSE06, DD-PBE0, HISS, with the search for lower states, in our DFT code, 3 runs (171 atoms): 54 to 113 s each on one H100.", "HSE06 relaxation and single point, in our DFT code, 3 runs (171 atoms): 25 to 58 s each on one H100.", "r²SCAN force constants by finite differences, in our DFT code, 3 runs (171 atoms): 257 to 1,185 s each on 8 vCPUs (AMD EPYC, Intel Xeon).", "the molecule N₂ in each method, with its modes, in our DFT code (2 atoms): 206 s on 8 vCPUs (AMD EPYC).", "the molecule O₂ in each method, in our DFT code (2 atoms): 88 s on one H200.", "rough r²SCAN relaxations of a search, in our DFT code (171 atoms): 63 s on 8 vCPUs (AMD EPYC).", "r²SCAN relaxation and single point, in our DFT code (171 atoms): 17 s on one H200.", "single points in HSE06, DD-PBE0, HISS, with the search for lower states, in our DFT code (171 atoms): 40 s on one H200.", "HSE06 relaxation and single point, in our DFT code (171 atoms): 20 s on one H200.", "single points in r²SCAN, HSE06, DD-PBE0, HISS, with the search for lower states, in our DFT code (171 atoms): 133 s on one H200.", "single points in HSE06, with the search for lower states, in our DFT code (171 atoms): 36 s on one H200."]}